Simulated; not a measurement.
{"formula": "LiTl2AsI6", "space_group": "R3", "property": "relaxed structure and formation energy", "method": {"name": "r²SCAN+rVV10", "program": "our DFT code"}, "notes": ["The values with spin–orbit coupling rest on a further run, with no atom moved. All the others leave it out. In our tests on six compounds, our DFT code and VASP differed by 0.01 eV per atom on average in the coupling's effect on the formation energy.", "The hull is built from a list of measured and predicted phases of these elements, in the same method. Most of those were relaxed by a learned potential and then loosely by DFT, which in a few left the potential's cell as it was.", "Without spin–orbit coupling, which lowers free atoms of Tl, Pb, Bi and Po, the cohesive energy is too high.", "A label such as Tl1 counts that element's sites, in the structure's order.", "The formation energy is relative to bcc Li, hcp Tl, grey As and solid I₂.", "Our list of phases has no other structure of this formula, so none was compared.", "Without spin–orbit coupling, the gap in r²SCAN+rVV10 of a halide of Tl or Pb is typically about 10% too narrow.", "With spin–orbit coupling a gap in r²SCAN+rVV10 is usually too narrow, so it needn't be nearer the real one than the gap without."], "caution": "Some of these results are doubtful; see the notes after them.", "values": {"formation_energy_eV_per_atom": -0.594, "energy_above_hull_meV_per_atom": 54, "cohesive_energy_eV_per_atom": 2.41, "band_gap_eV": 1.9, "gap_is_direct": false, "least_direct_gap_eV": 2.13, "density_g_per_cm3": 5.72, "volume_Å3_per_atom": 36.36, "magnetic_order": "none", "formation_energy_with_spin_orbit_eV_per_atom": -0.552, "band_gap_with_spin_orbit_eV": 1.76, "least_direct_gap_with_spin_orbit_eV": 1.84, "dimensions_of_bonding": 3, "is_polar": true, "nearest_neighbours_Å": {"As–I": 2.85, "Li–I": 2.89, "Tl–I": 3.46}, "neighbours": {"Li": "6 I (3 at 2.89 and 3 at 3.02 Å) [LiI₆ octahedron, angles 85 to 99°]", "Tl1": "6 I (3 at 3.46 and 3 at 3.67 Å) [3 more I at 4.35 Å]", "Tl2": "6 I (3 at 3.46 and 3 at 3.65 Å) [3 more I at 4.36 Å]", "As": "6 I (3 at 2.85 and 3 at 2.88 Å) [AsI₆ octahedron]", "I1": "1 As at 2.85 Å, 1 Li at 3.02 Å and 2 Tl at 3.46 and 3.67 Å", "I2": "1 As at 2.88 Å, 1 Li at 2.89 Å and 2 Tl at 3.46 and 3.65 Å"}, "lowest_mixture_of_other_formulas": [{"formula": "Tl3As2I9", "space_group": "P2_1/c", "share_of_atoms": 0.467, "formation_energy_eV_per_atom": -0.431, "structure_is_by_analogy": true}, {"formula": "Tl3AsI6", "space_group": "P2_1/c", "share_of_atoms": 0.333, "formation_energy_eV_per_atom": -0.521, "structure_is_by_analogy": true}, {"formula": "LiI", "space_group": "Fm-3m", "share_of_atoms": 0.2, "formation_energy_eV_per_atom": -1.365, "structure_is_from": "the Materials Project"}], "energy_above_that_mixture_meV_per_atom": 54}, "structure": {"cell": {"a": 8.131, "c": 19.055}, "sites": [["Li", "3a", 0, 0, 0], ["Tl", "3a", 0, 0, 0.2317], ["Tl", "3a", 0, 0, 0.7408], ["As", "3a", 0, 0, 0.5061], ["I", "9b", 0.0948, 0.3421, 0.0897], ["I", "9b", -0.093, 0.6528, 0.9269]], "relaxed_in": "r²SCAN+rVV10", "before_relaxation": {"source": "a calculated one from the Alexandria database", "space_group": "R3", "cell": {"a": 8.304, "c": 21.966}, "sites": [["Li", "3a", 0, 0, 0], ["Tl", "3a", 0, 0, 0.2125], ["Tl", "3a", 0, 0, 0.7097], ["As", "3a", 0, 0, 0.4186], ["I", "9b", 0.0264, 0.4254, 0.1516], ["I", "9b", 0.0756, 0.7215, 0.9918]]}}, "notes_on_the_results": {"notes": ["DFT reaches this structure both by itself and after a learned potential has taken the relaxation's first steps. No distortion of lower symmetry was looked for, except any that an order of spins or orbitals brings, so the crystal may be unstable against one.", "The crystal's relaxation moved far from the starting structure.", "Through its 6 I, Li shares a face with 1 Tl, edges with 3 Tl, and corners with 3 Tl and 6 As. Through its 6 I, Tl1 shares a face with 1 Li, edges with 3 As, and corners with 3 Li and 6 Tl (Tl–I–Tl 103 to 108°). Through its 6 I, Tl2 shares a face with 1 As, edges with 3 Li, and corners with 6 Tl (Tl–I–Tl 103 to 108°) and 3 As. Through its 6 I, As shares a face with 1 Tl, edges with 3 Tl, and corners with 6 Li and 3 Tl.", "No moments survive from a start with parallel spins.", "The band gap is indirect, from Γ to the zone-boundary point k = (0.5, 0, 0.5). The least direct gap lies at Γ. Here k is in the reciprocal axes of the conventional cell."], "on_the_method": {"known_error": "On compounds with a large volume per atom in our tests, it missed measured formation enthalpies by 0.06 eV per atom and volumes by 1.7% on average. Its competing phases and elements may have used any of our builds. Put on one zero, their energies agreed within 0.13 meV per atom in nine of ten, but about one magnetic run in fifty ended in another state."}}, "run_times": {"relaxation_and_ground_state": ["The learned potential PET-MAD, first guess at the structure, which DFT may not use (10 atoms): 11 s on 4 vCPUs (AMD EPYC).", "Our DFT code, r²SCAN+rVV10 single point, 3 runs (10 atoms): from 4 s (16 k-points) to 10 s (3×3×3 k-mesh, spin-polarised) on 4 vCPUs (AMD EPYC), summing to 24 s.", "Our DFT code, r²SCAN+rVV10 relaxation, 2 runs (10 atoms): 11 s (5×5×5 k-mesh, 2 steps) and 29 s (3×3×3 k-mesh, 13 steps) on 16 vCPUs (Intel Xeon).", "Our DFT code, r²SCAN+rVV10 relaxation, 3 runs (10 atoms): from 6 s (3×3×3 k-mesh, 2 steps) to 18 s (16 k-points, 14 steps) on 4 vCPUs (AMD EPYC), summing to 32 s.", "Our DFT code, r²SCAN+rVV10 single point with band energies (10 atoms, 3×3×3 k-mesh, bands at 47 k-points): 8 s on 16 vCPUs (AMD EPYC).", "Our DFT code, r²SCAN+rVV10 single point with band energies (10 atoms, 3×3×3 k-mesh, bands at 25 k-points): 10 s on 4 vCPUs (AMD EPYC).", "Our DFT code, r²SCAN+rVV10+SOC single point with band energies, 2 runs (10 atoms, 16 k-points): 7 s (bands at 9 k-points) and 15 s (with a search for the band edges over many further k-points) on 16 vCPUs.", "Together these used 24 vCPU-minutes."]}}